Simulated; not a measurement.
{"formula": "CuAs2O4", "space_group": "P4_2/mbc", "property": "the optical frequencies, with the atoms that move in each", "method": {"name": "lattice dynamics at Γ, starting from the crystal as relaxed in MS2", "program": "VASP 6.6.1", "run_in": "MS2", "as_run": ["VASP calculated the vibrations at Γ from displacements in MS2, for the relaxed crystal, in its magnetic order."], "in_general": "The harmonic frequencies at the zone centre of the primitive cell are calculated in the ground state's own method and magnetic order, for a metal or an insulator. They leave out the longitudinal shift, anharmonicity and the rest of the zone, so they can't show that a crystal is stable. Against 15 or more crystals' measurements, r²SCAN's and HSE06's highest frequency was typically 2 or 3% off, more if soft. Our DFT code gives the force constants, or VASP the forces on displaced atoms, from which our own scripts take them. The scripts impose the crystal's symmetry and the acoustic sum rule, and find the modes."}, "notes": ["VASP calculated the vibrations at Γ from displacements in MS2, for the relaxed crystal, in its magnetic order."], "values": {"lowest_optical_vibration_at_Γ_in_cm⁻¹": 30, "highest_vibration_at_Γ_without_the_longitudinal_shift_in_cm⁻¹": 791}, "structure": {"cell": {"a": 8.749, "c": 5.515}, "sites": [["Cu", "4d", 0, 0.5, 0.25], ["As", "8h", 0.1578, 0.2073, 0], ["O", "8g", 0.2074, 0.7074, 0.25], ["O", "8h", 0.1233, 0.4059, 0]], "relaxed_in": "MS2", "starting_structure": "a measured one from the Crystallography Open Database"}, "notes_on_the_results": {"notes": ["Optical vibrations at Γ in cm⁻¹, each with the element that has the largest share of its kinetic energy: 30 (72% As), 40 (×2, 61% As), 44 (68% O), 55 (66% As), 62 (×2, 44% Cu), 62 (73% As), 69 (×2, 56% As), 77 (59% O), 96 (×2, 79% Cu), 111 (68% As), 119 (×2, 87% O), 123 (×2, 55% O), 127 (69% As), 127 (72% As), 128 (70% As), 163 (52% O), 168 (56% O), 171 (×2, 61% As), 182 (56% As), 186 (×2, 61% Cu), 197 (64% As), 217 (55% O), 226 (53% O), 245 (72% As), 249 (×2, 35% As), 255 (79% As), 266 (×2, 66% O), 267 (×2, 55% As), 301 (60% O), 320 (55% O), 376 (57% O), 380 (×2, 83% O), 398 (62% O), 404 (×2, 98% O), 417 (×2, 43% O), 427 (72% O), 429 (46% O), 439 (×2, 75% O), 442 (52% O), 452 (81% O), 467 (86% O), 468 (×2, 86% O), 469 (86% O), 491 (80% O), 501 (×2, 76% O), 510 (76% O), 511 (76% O), 528 (82% O), 560 (99% O), 566 (×2, 92% O), 570 (100% O), 598 (×2, 89% O), 626 (90% O), 643 (92% O), 716 (×2, 89% O), 748 (×2, 90% O), 752 (90% O), 768 (91% O), 780 (90% O), 791 (89% O). In a polar crystal these are the transverse frequencies.", "Each element's frequency in cm⁻¹, if one of its atoms moved in every primitive cell, all in step, with the other atoms held, as a root mean square over sites and directions: Cu 252, As 281 and O 474. The root mean square of all the frequencies at Γ, with the three acoustic ones as zero, is 400 cm⁻¹."]}, "run_times": {"this_calculation": ["VASP, MS2 forces in one displaced cell for Γ phonons, 16 runs (28 atoms, 45 k-points, spin-polarised): 13 to 40 min each on 16 vCPUs, summing to 6.6 h."]}}